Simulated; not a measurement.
{"formula": "CaPdAs2", "space_group": "Cmcm", "property": "optical response and colour of a metal", "method": {"name": "r²SCAN", "program": "dft", "known_error": "In our tests on 21 metals, its reflectance near 633 nm missed the measured one by 4 percentage points in the median, but by 19 to 28 in copper, TiN and AuAl₂, and in an earlier test by 38 in VN."}, "notes": ["The spectrum is that of independent particles, without local fields or spin–orbit coupling. The free electrons' damping isn't calculated, but taken as 0.1 eV. The transitions between bands are smeared by 0.1 eV, and their lifetimes, which would smooth peaks and dips, are left out.", "A reflectance is a flat surface's at normal incidence, and the colour is that of its mirror reflection in daylight. They and ε are means over polarisations. The film is free-standing and has that mean ε, and the sunlight is AM1.5G. The sphere is far smaller than the wavelength, and a value for a range is a mean over photon energy. The dip is the lowest clear local minimum from 390 to 750 nm, and its place is only rough.", "The lowest plasmon is taken as the first energy at which ε₁ rises through zero with an ε₂ under 2, or under 5 if that zero is sharp. The strongest peak of energy loss can lie far higher. Over 8 eV ε₁ often grazes zero, so the plasmon can be many eV wide, and another zero could have counted. Its energy hasn't been tested against measurement."], "values": {"unscreened_plasma_energy_of_free_electrons_eV": 2.81, "least_unscreened_plasma_energy_over_polarisations_eV": 2.55, "polarisation_of_plasmon_and_onset": "along a", "lowest_plasmon_eV": 16.78, "interband_onset_eV": null, "reflectance_percent": {"450 nm": 47, "550 nm": 42, "633 nm": 40, "650 nm": 39}, "permittivity_at_633_nm": {"ε1": 10, "ε2": 12}, "dip_in_reflectance": {"wavelength_nm": 650, "reflectance_percent": 39}, "interband_ε2": {"0.5 eV": 7.1, "0.75 eV": 4.2, "1 eV": 10, "1.25 eV": 17, "1.5 eV": 14, "2 eV": 12, "3 eV": 13, "5 eV": 9.2}, "colour_CIELAB": {"L*": 71, "a*": 0, "b*": -6, "C*": 6}, "sunlight_absorbed_by_an_opaque_piece_percent": 57, "daylight_through_a_10_nm_film_percent": 30, "width_of_hyperbolic_range_eV": 0.0, "absorption_of_a_small_sphere_in_water_um2_per_um3": {"400 to 700 nm": 12, "700 to 1350 nm": 4.9}, "mean_interband_ε2_from_800_to_2500_nm": 11}, "structure": {"cell": {"a": 3.974, "b": 11.615, "c": 7.318}, "sites": [["Ca", "4c", 0, 0.1508, 0.25], ["Pd", "4c", 0, 0.8853, 0.25], ["As", "8f", 0, 0.3976, 0.0409]], "relaxed_in": "r²SCAN", "starting_structure": "a calculated one from the Alexandria database"}, "ground_state": {"method": "r²SCAN", "program": "dft", "energy_above_hull_meV_per_atom": 62, "magnetic_order": "none"}, "notes_on_the_results": {"notes": ["The free electrons' plasma energy is 2.81 eV (3.0 along a, 2.5 along b and 2.8 along c). The plasmon is given for light polarised along a, where the crystal conducts best. That polarisation's ε₁ first rises through zero at 0.72 eV, but with an ε₂ of 5.7 that is too damped to count as a plasmon. The lowest zero that is sharp, or has little loss, is the plasmon at 16.78 eV.", "Up to 8 eV, the mean ε₂ of the transitions between bands has local peaks of 17 at 1.3 eV and 16 at 2.6 eV. For light polarised along a, the ε₂ of the transitions between bands is already over 1 at 0.3 eV, the lowest energy that is looked at, so no onset is given. A clear window, in which it stays under 1 just above the plasmon, is looked for only where the plasmon lies under 5 eV.", "At 633 nm, by axis, ε is 11 + 15i along a, 16 + 12i along b and 3.9 + 8.2i along c. Depending on the polarisation, it reflects 44% along a, 42% along b and 33% along c, a contrast of 11 points.", "Between 0.5 and 5 eV, a small sphere of it in water absorbs with its most prominent peak at 0.67 eV, where its cross-section for each volume is 7.3 μm² per μm³ and ε is −4.5 + 6.8i for the polarisation that absorbs most. By 5 eV that cross-section has risen further, to 53. The sphere's plasmon needs ε₁ near −3.5 and a small ε₂.", "From 2.53 eV to 4.09 eV, ε₁ is negative for one polarisation and positive for another, and that is the widest of several such stretches. But to count as hyperbolic it has to be larger in size than ε₂ in both, and no such range is 0.05 eV wide. Within that stretch it comes nearest at 3.16 eV, where ε is −2.2 + 10i along a, 1.3 + 14i along b and 6.6 + 9.8i along c."]}, "run_times": {"this_property": ["r²SCAN single point with independent-particle optics (8 atoms, 384 k-points, 129 bands, k·p interpolation between the k-points): 2.6 min on 4 vCPUs (Intel Xeon)."]}}